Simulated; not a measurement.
{"formula": "Mg4HgS5", "space_group": "R3m", "property": "point defect", "of": {"defect": "Nd on Hg's site"}, "method": {"name": "HSE06 supercell at one k-point, with the atoms held where r²SCAN left them after a search in PBEsol, and corrected for its size, with the 4f electrons of Nd held in the core, as many as Nd³⁺ has", "program": "VASP 6.6.1, with our DFT code for the band gap and the permittivities, and pydefect 0.10.1 for the correction", "known_error": "This sort of defect wasn't checked systematically, but donors' levels deeper than 0.1 eV were 0.3 eV from measured ones on average, and anion vacancies' 0.5 eV; any level at which the 4f shell of Nd gains or loses an electron is missing, and so is any charge that needs one."}, "notes": ["Charges from +1 to −1 were calculated, in a supercell of 70 atoms whose images lie 10.7 Å apart. There, at one mean-value k-point, away from Γ, VASP relaxed twelve defect structures with PBEsol, and then, with r²SCAN, the best at each charge that the defect held. A relaxation stops, often at its first step in the second functional, once it is predicted to gain under 4 meV more in the first or 8 meV in the second, and that gain is counted. One that runs out of steps may have up to 50 meV left. The size correction (after Kumagai and Oba) uses a static permittivity of 7.3 to 8.7 by axis.", "The 4f electrons of Nd are held in the core, so any band edge, level or trapping that they would bring is left out.", "Only the nearest neighbours are listed, so longer bonds may be left out.", "The remaining notes are on the crystal's structure and ground state.", "The gap in r²SCAN is typically 20 to 30% too narrow, by our tests."], "caution": "Some of these results are doubtful; see the notes after them.", "values": {"host_band_gap_eV": 2.28, "stable_charges": null, "transition_levels": [{"charges": "+1/0", "above_valence_band_eV": null, "below_conduction_band_eV": null}, {"charges": "0/-1", "above_valence_band_eV": null, "below_conduction_band_eV": null}]}, "structure": {"cell": {"a": 4.044, "c": 49.432}, "sites": [["Mg", "3a", 0, 0, 0], ["Mg", "3a", 0, 0, 0.1969], ["Mg", "3a", 0, 0, 0.3988], ["Mg", "3a", 0, 0, 0.7978], ["Hg", "3a", 0, 0, 0.597], ["S", "3a", 0, 0, 0.1472], ["S", "3a", 0, 0, 0.3492], ["S", "3a", 0, 0, 0.5454], ["S", "3a", 0, 0, 0.7482], ["S", "3a", 0, 0, 0.9505]], "relaxed_in": "r²SCAN", "starting_structure": "a calculated one from the Alexandria database"}, "ground_state": {"method": "r²SCAN", "program": "our DFT code", "energy_above_hull_meV_per_atom": 38, "magnetic_order": "none"}, "notes_on_the_results": {"notes": ["VASP then ran HSE06 on four of the defect's structures and on the perfect cell, with the atoms held. Those are the states that were stable in r²SCAN or might become so, and the hybrid hasn't tested any other charge. The valence-band top is the perfect cell's highest level, moved by r²SCAN's step from its k-point to the true top, and the gap of 2.3 eV is HSE06's by our DFT code. These values leave out spin–orbit coupling, which narrows the ground state's gap by 0.03 eV.", "As the Fermi level rises through the gap, the defect's charge seems to go from +1 to 0, then −1. (+1/0) isn't settled: at a charge of 0, the study in r²SCAN, with self-interaction taken out, traps its electron, and the hybrid binds it less than that study does, and by under 0.6 eV if at all, on a structure from that study. Whatever that state's energy, the charges +1 and −1 cross 2.25 eV above the valence-band top and 0.03 eV below the conduction-band bottom, so the donor level is at least that deep. (0/−1) isn't settled: at a charge of 0, the study in r²SCAN, with self-interaction taken out, traps its electron, and the hybrid binds it less than that study does, and by under 0.6 eV if at all, on a structure from that study. The charge of −1 may not be stable at all, since the state at a charge of 0 may lie lower.", "Counting from the valence-band top, the study from r²SCAN's energies, in the same gap, has (+1/0) at 1.93 eV. That study's energy at a charge of 0 isn't plain r²SCAN's, whose self-interaction tends to spread a carrier. The trapped electron's energy is taken from its orbital, as calculated in the same structure without that carrier. Not all of that study's levels are settled.", "At a charge of +1, it has 4 S at 2.64 to 2.74 Å, where Hg had 4 S at 2.54 Å. At a charge of −1, it has 4 S at 2.63 to 2.77 Å and 1 Hg at 3.01 Å, where Hg had 4 S at 2.54 Å, and one Hg atom has moved 1.2 Å towards the defect's site.", "With self-interaction taken out, the study in r²SCAN traps an electron 0.35 eV from the conduction-band bottom, at a charge of 0. Methods can differ by half an eV or more on such a carrier, even on one structure.", "These further numbers aren't settled. A state at a charge of 0 isn't counted, since a carrier is bound less than in r²SCAN with its self-interaction taken out. If it is counted, then by HSE06's own states, at +1, 0 and −1, (+1/0) lies 0.16 eV inside the conduction band.", "No starting structure put a second electron into the first one's distortion, so a state with two may lie lower than any here, which would deepen its level or add one."]}, "run_times": {"this_property": ["Our DFT code, r²SCAN single point (10 atoms, 49 k-points): 8 s on 4 vCPUs (AMD EPYC).", "Our DFT code, HSE06 single point (10 atoms, 49 k-points): 19 s on 16 vCPUs (Intel Xeon).", "Our DFT code, r²SCAN single point with band energies (10 atoms, 100 k-points, bands at 4 k-points): 6 s on 4 vCPUs (AMD EPYC).", "Our DFT code, r²SCAN DFPT Γ-point phonons, permittivity and Born charges with their ground state (10 atoms, 100 k-points, further k-points of its own for the field's response): 55 s on 16 vCPUs (AMD EPYC).", "pydefect, finite-size charge corrections, 17 runs: 1 to 6 s each on 4 vCPUs, summing to 46 s.", "Its runs, timed or not, include those on the perfect crystal, and the semilocal search for the defect's structures."]}}